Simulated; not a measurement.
{"subject": "Segregation of Ni to the coincidence interface of Cu(111) with β-Si3N4(0001)", "series": ["Guests at the coincidence interface of Cu(111) with β-Si3N4(0001), in which the guest changes", "Ni at the interfaces of Cu (fcc), in which the other material or the faces that meet changes"], "method": "Plane-wave PAW r²SCAN, at a cutoff of 510 eV, with no spin–orbit coupling, zero-point energy or entropy. The periodic cell has 116 sites and one guest for every 0.50 nm² of the interface, 7.6 Å from its images. Its size is fixed, and its second interface, whose atoms are held, is 14.0 Å away across the Cu. The learned potential PET-MAD proposed forms at the interface from 20 starts. r²SCAN relaxed 6 of those forms, mostly the likeliest to be lowest. The perfect crystal, in a cell of 108 sites, was searched likewise. The starts had the guest both on sites and in holes, and an atom that it replaces goes to the perfect crystal. A guest beside a vacancy wasn't tried, and a large one may lie lower there. Nor was it tried on the sites of the Si3N4 or inside that, where it may lie lower. Relaxations ran to 0.015 eV/Å, looser than the program's default, on 6 k-points with a Gaussian smearing of 0.25 eV. Each energy is a single point on 42 k-points, at a smearing of 0.15 eV, with a search for lower electronic states, extrapolated to no smearing. In those the program solves a few k-points and interpolates to the rest, which isn't its default, and the search's trials take a coarser mesh. The other cells' meshes are about as dense. The other methods are such single points on r²SCAN's lowest structures, scaled to their own volume of Cu: PBEsol (480 eV, lengths × 0.9964) and RPBE (480 eV, lengths × 1.0269). Neighbours are an element's atoms up to 1.25 times as far as its nearest. A segregation energy is a form's energy less that of the guest's lowest form in the perfect crystal, so a negative one means that the interface binds it. Whether the guest would dissolve or precipitate isn't tested.", "known_errors": "In our tests on 6 cases at interfaces, twice the area moved the lowest segregation energy by 0.04 eV on average (8% of the mean size, and at most 0.11 eV), and the change in the work of separation by 0.07 eV on average (8% of the mean size, and at most 0.18 eV). Harder searches on other potentials found a form over 0.05 eV lower, in the bulk or at the interface, in none of 20 random cases, and on the faces in 4 of 20. None of those tests had a compound wire or SiO2. ", "lab_check": "Too few measurements could be compared to pass or fail our segregation energies at interfaces. Against the only one, a loosely measured enthalpy at Al's interface with Al₂O₃, r²SCAN bound the guest too weakly, by 57% of the measured size.", "clean_interface": {"method": "r²SCAN", "surface_cells_of_wire_and_partner": [9, 1], "angle_between_their_shortest_lattice_vectors_deg": 0.0, "wire_strain_percent": 0, "partner_principal_strains_percent": [-0.3, -0.3], "wire_thickness_A": 14.0, "partner_thickness_A": 11.8, "wire_atoms_in_a_full_layer": 9, "wire_atoms_added_at_the_interface": -3, "wires_outer_layers": [{"atoms": 6, "spacing_from_the_partners_first_layer_A": 1.36}], "pairs_across_the_interface": {"Cu-N": {"shortest_A": 2.0, "within_2.44_A": {"pairs_per_nm2": 12.0, "mean_A": 2.01}}, "Cu-Si": {"shortest_A": 2.43, "within_2.92_A": {"pairs_per_nm2": 12.0, "mean_A": 2.51}}}, "work_of_separation_J_m2": 2.74, "parted_face": "The faces keep the interface's own arrangement or number of atoms, so they aren't both perfect.", "work_of_adhesion_against_a_perfect_face_J_m2": 2.17, "work_of_parting_one_layer_within_the_wire_J_m2": 2.68, "found_by": "learned potentials' searches over translations and the number of the wire's atoms, with the lowest forms relaxed in r²SCAN. The orientation and termination were chosen, and the interface was kept sharp."}, "in_the_perfect_crystal": [{"form": "in place of Cu", "r²SCAN": {"site_without_the_guest": {"neighbours": "12 Cu at a mean 2.53 Å", "Voronoi_volume_A3": 11.4}, "guest_to_neighbours_A": {"Cu": [2.51, 2.51, 2.51, 2.52, 2.52, 2.52, 2.52, 2.52, 2.52, 2.52, 2.52, 2.52]}, "guest_Voronoi_volume_A3": 11.3, "largest_move_of_the_host_A": 0.02, "guest_Bader_charge_e": -0.08, "guest_Hirshfeld_moment_muB": 0.0}, "PBEsol": {"guest_Hirshfeld_moment_muB": 0.0}, "RPBE": {"guest_Hirshfeld_moment_muB": 0.0}}], "at_the_interface": [{"form": "in place of Cu, 0.7 Å from the plane", "such_places_per_nm2": 6.02, "r²SCAN": {"site_without_the_guest": {"neighbours": "1 N at a mean 2.00 Å, 7 Cu at a mean 2.52 Å and 2 Si at a mean 2.69 Å", "Voronoi_volume_A3": 12.2}, "guest_to_neighbours_A": {"N": [1.95], "Si": [2.36], "Cu": [2.42, 2.45, 2.48, 2.54, 2.55, 2.58, 2.6]}, "guest_Voronoi_volume_A3": 11.8, "largest_move_of_the_host_A": 0.06, "guest_Bader_charge_e": 0.03, "guest_Hirshfeld_moment_muB": 0.0, "segregation_energy_eV": -0.31}, "PBEsol": {"guest_Hirshfeld_moment_muB": 0.0}, "RPBE": {"guest_Hirshfeld_moment_muB": 0.0}}, {"form": "in place of Cu, 0.7 Å from the plane", "such_places_per_nm2": 6.02, "r²SCAN": {"site_without_the_guest": {"neighbours": "1 N at a mean 2.01 Å, 7 Cu at a mean 2.57 Å and 3 Si at a mean 2.94 Å", "Voronoi_volume_A3": 12.8}, "guest_to_neighbours_A": {"N": [1.97], "Si": [2.43], "Cu": [2.44, 2.45, 2.52, 2.57, 2.63, 2.65, 2.75]}, "guest_Voronoi_volume_A3": 12.4, "largest_move_of_the_host_A": 0.07, "guest_Bader_charge_e": 0.12, "guest_Hirshfeld_moment_muB": 0.0, "segregation_energy_eV": -0.03}}, {"form": "in place of Cu, 2.7 Å from the plane (the tightest site)", "such_places_per_nm2": 6.02, "r²SCAN": {"site_without_the_guest": {"neighbours": "12 Cu at a mean 2.53 Å", "Voronoi_volume_A3": 11.4}, "guest_to_neighbours_A": {"Cu": [2.49, 2.49, 2.49, 2.5, 2.51, 2.51, 2.51, 2.53, 2.53, 2.54, 2.54, 2.56]}, "guest_Voronoi_volume_A3": 11.2, "largest_move_of_the_host_A": 0.05, "guest_Bader_charge_e": -0.1, "guest_Hirshfeld_moment_muB": 0.0, "segregation_energy_eV": -0.02}}, {"form": "in place of Cu, 2.7 Å from the plane", "such_places_per_nm2": 6.02, "r²SCAN": {"site_without_the_guest": {"neighbours": "11 Cu at a mean 2.53 Å", "Voronoi_volume_A3": 12.3}, "guest_to_neighbours_A": {"Cu": [2.39, 2.49, 2.5, 2.51, 2.53, 2.53, 2.53, 2.54, 2.55, 2.56, 2.56]}, "guest_Voronoi_volume_A3": 12.1, "largest_move_of_the_host_A": 0.04, "guest_Bader_charge_e": -0.07, "guest_Hirshfeld_moment_muB": 0.0, "segregation_energy_eV": 0.0}}, {"form": "in place of Cu, 2.8 Å from the plane (the roomiest site)", "such_places_per_nm2": 6.02, "r²SCAN": {"site_without_the_guest": {"neighbours": "10 Cu at a mean 2.51 Å", "Voronoi_volume_A3": 13.0}, "guest_to_neighbours_A": {"Cu": [2.46, 2.46, 2.47, 2.47, 2.49, 2.49, 2.5, 2.5, 2.51, 2.55]}, "guest_Voronoi_volume_A3": 12.6, "largest_move_of_the_host_A": 0.07, "guest_Bader_charge_e": -0.09, "guest_Hirshfeld_moment_muB": 0.0, "segregation_energy_eV": 0.19}}, {"form": "interstitial, 1.1 Å from the plane", "such_places_per_nm2": 6.02, "r²SCAN": {"nearest_site_of_the_clean_cell_A": 1.89, "guest_to_neighbours_A": {"N": [1.99], "Si": [2.16], "Cu": [2.24, 2.33, 2.47, 2.54, 2.66, 2.75, 2.76]}, "guest_Voronoi_volume_A3": 11.8, "largest_move_of_the_host_A": 0.35, "guest_Bader_charge_e": -0.08, "guest_Hirshfeld_moment_muB": 0.0, "segregation_energy_eV": 0.37}}], "lowest_form": {"segregation_energy_eV": {"r²SCAN": -0.31, "PBEsol": -0.3, "RPBE": -0.22}, "agreement": "The methods agree on the sign. In r²SCAN, PBEsol and RPBE the interface binds the guest. They span 0.09 eV, or 29% of the largest."}, "cohesion": {"method": "The cell is parted between its two materials by 13 Å of vacuum, with a dipole correction, and relaxed. The change in the work of separation is the guest's energy on the faces less that in its lowest form at the interface (Rice and Wang's measure), so a positive one strengthens it and a negative one embrittles it. This is ideal brittle parting, with no plasticity, and it matters only as far as the guest gathers there. r²SCAN relaxed 6 of the potential's forms on the faces. Some places that would also draw an added Cu atom out of the perfect crystal aren't counted for an added guest. The two materials stay joined at the cell's second interface.", "lab_check": "This sort missed its lab check, of the sign of a guest's effect on adhesion. With the guest in the lowest form that counted on either face, r²SCAN (in some cases r²SCAN+rVV10) had the right sign in 12 of 13 cases where it lowers a measured adhesion, and in 6 of 11 where it raises one (3 of 11 before we found values on oxides' faces unsound, and stopped counting them). With the guest kept on the wire's face those were 9 of 13 and 9 of 11. Most of the measurements are loose, and a bare face can be far more reactive than a real one.", "doubts": ["Some of these results are doubtful; see the notes after them."], "with_the_guest_on_the_face_of_the_wire": {"form": "in place of Cu, 2.0 Å beneath the outermost plane of the face of Cu", "r²SCAN": {"site_without_the_guest": {"neighbours": "12 Cu at a mean 2.51 Å", "Voronoi_volume_A3": 11.2}, "guest_to_neighbours_A": {"Cu": [2.44, 2.44, 2.44, 2.48, 2.49, 2.5, 2.5, 2.52, 2.53, 2.54, 2.56, 2.56]}, "guest_Voronoi_volume_A3": 11.0, "largest_move_of_the_host_A": 0.04, "guest_Bader_charge_e": -0.07, "guest_Hirshfeld_moment_muB": 0.0, "change_in_work_function_eV": 0.0, "segregation_energy_eV": 0.0}, "PBEsol": {"guest_Hirshfeld_moment_muB": 0.0}, "RPBE": {"guest_Hirshfeld_moment_muB": 0.0}, "change_in_work_of_separation_eV_per_guest": {"r²SCAN": 0.3, "PBEsol": 0.3, "RPBE": 0.21}, "at_this_coverage": {"r²SCAN": {"J_m2": 0.1, "percent_of_the_clean_work": 3.5}}, "agreement": "The methods agree on the sign. In r²SCAN, PBEsol and RPBE it raises the work of separation of the interface. They span 0.09 eV, or 30% of the largest."}, "with_the_guest_on_the_face_of_the_other_material": {"form": "added, 0.2 Å beyond the outermost plane of the face of Si3N4", "r²SCAN": {"guest_to_neighbours_A": {"N": [1.93, 1.93], "Si": [2.25, 2.78]}, "largest_move_of_the_host_A": 0.38, "guest_Bader_charge_e": 0.63, "guest_Hirshfeld_moment_muB": 0.94, "change_in_work_function_eV": -0.49}, "PBEsol": {"guest_Hirshfeld_moment_muB": 0.58}, "RPBE": {"guest_Hirshfeld_moment_muB": 0.76}, "at_this_coverage": {"r²SCAN": {"J_m2": 0.17, "percent_of_the_clean_work": 6.1}}}, "notes_on_the_results": {"doubts": ["The clean Cu parts more easily within itself, so this isn't where the joint would break, and its own atoms may also gain by staying on the other face.", "So its faces are metastable, and the value of a guest that disturbs them is unsure by up to about 0.7 eV.", "The bare Si3N4 is rough and soft. "]}}, "structure": {"about": "The lowest form at the interface, relaxed in r²SCAN, in Å, from the guest outwards. The interface is normal to z.", "cell": [[7.585, 0.0, 0.0], [-3.792, 6.569, 0.0], [0.0, 0.0, 25.863]], "atoms": "Ni 0.00 0.00 0.00; N 0.03 1.40 1.36; Si -1.02 -1.67 1.32; Cu 0.09 -1.36 -2.01; Cu -2.45 0.07 -0.01; Cu -1.18 0.84 -2.02; Cu 1.51 -2.05 -0.01; Cu 2.53 0.26 -0.01; Cu 1.35 0.88 -2.02; Cu -1.06 2.37 -0.01; Si 1.65 2.05 1.33; Si -0.82 0.90 2.80; N -1.01 -0.81 2.85; N 0.30 -2.80 1.38; Cu -2.41 -1.34 -2.07; Cu 2.65 -1.33 -2.02; Cu 0.10 3.06 -2.09; N -2.41 1.57 2.71; N 2.40 1.56 2.84; N 3.79 -0.46 1.37; Cu -3.69 0.88 -2.04; Cu -1.15 -0.60 -4.11; Cu 1.37 -0.61 -4.09; Si 3.55 -2.18 1.33; Cu -2.41 3.03 -2.04; Cu 0.10 1.58 -4.10; Cu -3.77 2.36 -0.02; Si 1.16 -3.28 2.80; N -0.01 1.35 4.28; N 2.76 -2.60 2.84; Si -3.80 0.52 2.80; Si -1.02 -1.78 4.28; Cu 0.11 -2.80 -4.11; Si 1.58 2.05 4.28; Cu -2.42 1.58 -4.13; N 0.38 -2.80 4.28; Cu 2.63 1.58 -4.12; Cu 2.63 -2.79 -4.12; Cu 3.89 -0.60 -4.10; N 3.77 -0.40 4.28; Si -0.83 0.89 5.73; N -1.00 -0.84 5.74; Si 3.59 -2.12 4.28; N 5.19 -2.79 1.20; Cu 0.11 0.12 -6.17; Cu -4.97 3.04 -2.09; N -2.41 1.57 5.72; N 2.38 1.56 5.74; Cu -1.16 -2.07 -6.18; Cu -2.42 0.11 -6.19; Cu 1.37 -2.06 -6.17; Cu -1.15 2.32 -6.19; Si 1.18 -3.28 5.73; Cu 2.63 0.12 -6.17; Cu 1.37 2.32 -6.18; N 2.76 -2.57 5.74; Si -3.80 0.54 5.73; Cu 5.16 -2.79 -4.11; N 5.17 -2.80 4.25; N 0.00 1.34 7.19; Si -1.02 -1.78 7.20; Cu -3.69 2.31 -6.19; Cu 3.91 -2.07 -6.18; Si 1.58 2.05 7.20; N 0.38 -2.79 7.19; N 3.77 -0.40 7.19; Si 3.59 -2.12 7.20; Cu 0.11 -1.34 -8.23; Cu -1.14 0.85 -8.24; Cu 1.38 0.85 -8.23; Si -0.82 0.88 8.64; Cu -2.41 -1.36 -8.27; Cu 2.65 -1.35 -8.23; N -1.00 -0.84 8.66; Cu 0.13 3.05 -8.28; Cu -3.68 0.84 -8.24; N 2.39 1.56 8.66; Cu -2.42 3.05 -8.24; N -2.41 1.57 8.66; N 5.18 -2.81 7.20; Si 1.19 -3.28 8.64; N 2.77 -2.57 8.66; Si -3.80 0.55 8.64; Cu -4.96 3.05 -8.28; N 0.01 1.35 10.09; Si -1.03 -1.77 10.14; Cu 1.38 -0.61 -10.25; Cu -1.16 -0.63 -10.31; Cu 0.16 1.59 -10.29; Si 1.59 2.05 10.14; N 0.36 -2.79 10.09; Cu 0.08 -2.78 -10.30; Cu -2.41 1.58 -10.28; Cu 2.64 1.59 -10.31; N 3.78 -0.41 10.09; Si 3.59 -2.13 10.14; Cu 2.66 -2.81 -10.31; Cu 3.91 -0.66 -10.29; Si -0.79 0.86 11.53; N -1.01 -0.82 11.57; N 5.18 -2.81 10.17; N -2.41 1.57 11.53; N 2.40 1.56 11.57; Si 1.19 -3.24 11.53; Cu 5.17 -2.80 -10.59; Si -3.83 0.53 11.53; N 2.76 -2.59 11.57; Cu 0.17 0.15 -12.28; Cu 1.33 -2.05 -12.28; Cu -1.04 2.25 -12.30; Cu -2.51 0.05 -12.30; Cu 2.65 0.06 -12.28; Cu -1.12 -1.98 -12.66; Cu 1.45 2.23 -12.66; Cu -3.68 2.42 -12.30; Cu 3.82 -2.10 -12.66"}, "run_times": ["relaxations with the learned potential PET-MAD, which propose the guest's sites, 3 runs (108 to 116 atoms): 90 to 194 s each on 16 vCPUs (AMD EPYC, Intel Xeon).", "r²SCAN relaxation, 12 runs (108 to 116 atoms): 95 to 865 s each on 8 vCPUs (AMD EPYC, Intel Xeon).", "r²SCAN relaxation, in which at least one calculation stopped for want of memory, 2 runs: 332 to 888 s each on 8 vCPUs (AMD EPYC, Intel Xeon).", "r²SCAN relaxation (109 atoms): 11 s on one H200.", "r²SCAN single point, with a search for lower electronic states, in the DFT code, 3 runs (108 to 116 atoms): 29 to 62 s each on one H200.", "r²SCAN single point, with a search for lower electronic states, in the DFT code, 11 runs (108 to 117 atoms): 453 to 1,224 s each on 16 vCPUs (AMD EPYC, Intel Xeon).", "PBEsol stresses of the perfect crystal, for its lattice, in the DFT code (1 atoms): 4 s on 16 vCPUs (AMD EPYC).", "PBEsol single point, with a search for lower electronic states, in the DFT code, 5 runs (108 to 117 atoms): 381 to 1,830 s each on 16 vCPUs (AMD EPYC, Intel Xeon, Intel Xeon 6975P-C).", "PBEsol single point, with a search for lower electronic states, in the DFT code, 2 runs (108 to 116 atoms): 22 to 25 s each on one H200.", "RPBE stresses of the perfect crystal, for its lattice, in the DFT code (1 atoms): 5 s on 16 vCPUs (AMD EPYC).", "RPBE single point, with a search for lower electronic states, in the DFT code, 5 runs (108 to 117 atoms): 353 to 1,426 s each on 16 vCPUs (AMD EPYC, AMD EPYC 9R45, Intel Xeon).", "RPBE single point, with a search for lower electronic states, in the DFT code (108 atoms): 30 s on one H100.", "r²SCAN relaxation, 7 runs (116 to 117 atoms): 371 to 1,924 s each on 16 vCPUs (AMD EPYC, Intel Xeon).", "RPBE single point, with a search for lower electronic states, in the DFT code, 2 runs (116 atoms): 24 to 31 s each on one H200.", "PBEsol single point, with a search for lower electronic states, in the DFT code (116 atoms): 34 s on one H100."]}